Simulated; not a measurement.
{"material": "amorphous In₅₄Sn₃₂Ga₁₄ oxide", "nominal_atomic_percent": {"Ga": 5.26, "In": 20.3, "O": 62.41, "Sn": 12.03}, "how_its_cells_were_made": "The learned potential PET-MAD-S 1.6 cooled 6 melts of about 100 atoms (starting temperature 3600 to 4100 K) at 78 to 89 K/ps, with its pressure corrected to DFT's, to 45% of their starting temperature, and then to 300 K in a few ps. VASP, in r²SCAN+rVV10 without spin, then relaxed each glass's atoms and volume at 0 K. Springs kept the hot anions from pairing. So fast a quench leaves more disorder than a real glass has, and the composition may really crystallise or unmix.", "cell": "Number 4 of 6. One cell's values scatter about the glass's.", "atoms_in_the_cell": {"Ga": 5, "In": 19, "O": 60, "Sn": 12}, "structure": {"method": "A learned potential's quench, last relaxed in r²SCAN+rVV10 by our DFT code.", "cubic_cell_side_angstrom": 10.691, "positions_angstrom": {"Ga": [[7.56, 6.36, 8.18], [6.69, 8.86, 0.75], [5.52, 1.86, 7.44], [5.23, 0.49, 1.3], [9.53, 4.23, 4.43]], "In": [[6.84, 10.3, 4.6], [10.03, 4.64, 9.84], [8.31, 9.57, 7.6], [8.47, 2.27, 2.03], [6.94, 3.22, 9.74], [7.63, 5.67, 1.76], [1.77, 3.77, 1.51], [3.95, 8.38, 2.76], [10.3, 1.67, 9.94], [4.56, 6.09, 0.47], [0.25, 6.47, 2.32], [4.04, 4.81, 7.64], [9.55, 7.88, 10.22], [4.03, 2.28, 4.68], [3.16, 2.24, 9.63], [1.67, 0.04, 1.13], [6.38, 4.37, 4.92], [8.94, 2.04, 6.83], [0.91, 1.7, 4.07]], "O": [[1.77, 9.47, 6.3], [4.91, 1.56, 2.85], [0.91, 3.3, 10.43], [1.95, 1.85, 2.3], [10.25, 8.53, 7.71], [5.39, 0.72, 5.78], [5.16, 3.32, 6.25], [4.1, 6.33, 2.52], [7.18, 8.52, 6.1], [0.71, 8.88, 10.36], [2.53, 8.75, 8.61], [6.12, 4.62, 0.57], [4.6, 4.09, 3.64], [1.51, 0.72, 9.54], [7.16, 3.84, 2.83], [8.74, 6.39, 6.73], [10.64, 4.96, 5.66], [0.13, 6.46, 9.08], [7.25, 1.87, 8.12], [0.04, 8.46, 2.53], [2.41, 9.74, 2.81], [1.76, 5.68, 7.23], [10.26, 0.6, 1.19], [4.79, 8.87, 7.44], [3.68, 3.56, 0.71], [8.02, 8.75, 3.58], [10.06, 3.03, 3.15], [5.88, 6.1, 7.54], [7.85, 8.02, 8.99], [6.37, 1.89, 0.75], [5.01, 3.09, 8.89], [6.02, 9.98, 10.15], [2.24, 7.37, 4.06], [10.57, 10.56, 4.01], [5.62, 9.59, 2.15], [7.88, 0.58, 2.97], [2.65, 3.19, 7.87], [9.78, 0.29, 8.43], [3.55, 5.96, 9.37], [9.45, 6.08, 0.78], [1.64, 6.05, 0.77], [3.7, 8.18, 0.22], [6.4, 7.11, 0.96], [8.83, 2.96, 0.1], [10.22, 3.26, 8.17], [0.17, 2.13, 5.92], [8.17, 3.51, 5.46], [8.49, 9.16, 0.81], [8.26, 0.23, 6.05], [4.69, 8.91, 4.79], [4.06, 0.59, 8.09], [9.04, 5.86, 3.49], [6.58, 6.4, 4.66], [10.4, 7.74, 5.18], [1.33, 4.93, 3.14], [4.07, 5.97, 5.76], [2.43, 3.69, 5.11], [3.67, 0.41, 0.21], [2.7, 0.83, 5.1], [8.03, 4.98, 9.22]], "Sn": [[9.32, 9.92, 2.48], [2.02, 7.21, 9.9], [3.01, 5.47, 4.14], [8.41, 7.31, 4.88], [0.88, 9.89, 8.31], [0.07, 6.68, 6.9], [5.32, 3.29, 1.89], [5.4, 7.45, 6.09], [1.11, 9.0, 4.31], [3.73, 10.19, 6.21], [4.24, 9.59, 9.38], [1.11, 3.71, 6.76]]}}, "density": {"method": "The volume that VASP's r²SCAN+rVV10 gave after the learned potential's quench.", "known_error": "It was 4% from the measured density (root mean square) in 45 oxide glasses and dense films.", "g_per_cm3": 6.68}, "thermal_conductivity": {"method": "Calculated by the harmonic theory of Allen and Feldman, in r²SCAN+rVV10 without spin, by our plane-wave PAW DFT code. That relaxed the cell's atoms again at its volume, to 0.003 eV/Å, and found its force constants by perturbation theory, at 500 eV and Γ. They were interpolated to 4×4×4 wavevectors, with the long-ranged forces of the Born charges. A mode's diffusivity sums its couplings to the others by the heat flux, and we gave that sum's delta function a Gaussian's standard deviation of 1.1 meV, which is four spacings of the lower half of the modes. The modes have Bose–Einstein statistics, and the structure is frozen at every temperature. Anharmonicity, the long free paths of sound waves, any electrons' heat and a film's interfaces are left out.", "known_error": "It usually reads low, and it failed its check on films. For about 55 bulk oxide glasses at room temperature, it gave a median 0.8 of the measured value, and 0.65 to 1.1 for eight in ten. About a quarter of those were measured as diffusivities, which we multiplied by our own heat capacities. For 19 oxide and nitride films the median was 0.8 too, but that range was 0.5 to 1.6, and it predicted the changes between one laboratory's films no better than assuming none. In–Zn and In–Ga–Zn oxides read 0.45 to 0.75, and no oxide of Hf or Zr could be checked. Other temperatures are nearly unchecked, and the cold values can be much lower still, as Si₃N₄'s was at 100 K.", "at_300_k_w_per_m_k": 0.806, "along_x_y_and_z_at_300_k_w_per_m_k": [0.821, 0.811, 0.785], "by_temperature_w_per_m_k": {"100 K": 0.448, "150 K": 0.589, "200 K": 0.688, "250 K": 0.757, "300 K": 0.806, "400 K": 0.864, "500 K": 0.896, "600 K": 0.915}}, "dielectric_response": {"method": "Perturbation theory in r²SCAN+rVV10 by our DFT code, on a shifted 2×2×2 mesh, with the ions' part from the harmonic modes at Γ. One soft mode can dominate that part in a cell.", "known_error": "These weren't themselves checked against measurements. In 356 oxide cells both constants were a median 2% above those of a method in VASP, whose static constant erred by about 25% against measured oxides. That one was 1.6 to 1.8 times too high for five of nine films with much La or Zr, and only 0.4 to 0.6 of the four highest measured constants, those of Nb₂O₅, SrTa₂O₆, LaLuO₃ and a bismuth borate.", "electronic_dielectric_constant": 4.35, "static_dielectric_constant": 17.4, "mean_born_charges_e": {"Ga": 2.97, "In": 3.36, "O": -2.12, "Sn": 4.04}}, "run_times": ["r²SCAN+rVV10 relaxation, perturbation theory with a field and Allen–Feldman sums in our DFT code (96 atoms): 662 s on 16 vCPUs (AMD EPYC)."]}